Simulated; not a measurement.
{"formula": "Mg3V2Al18", "space_group": "Fd-3m", "property": "phonon spectrum", "method": {"name": "harmonic phonons by finite displacements in r²SCAN", "program": "The DFT code for the forces and phonopy 4.13 for the interpolation, with our own scripts for the force constants and sums", "known_error": "In our tests on crystals that r²SCAN makes metals without moments, the entropy at 298 K was typically 2% from the measured one and at worst 13% too low (13 crystals), the highest optical frequency at Γ, without any longitudinal shift, typically 4% and at worst 14% (14), and the zone's boundary wasn't tested."}, "notes": ["The force constants are from frozen waves at 3 distinct wavevectors, on a superlattice that is at least 20 Å across.", "The electrons are smeared by 0.15 eV, which weakens any anomaly that comes from the Fermi surface.", "The sums over the modes are given whether or not the crystal survives to each temperature, and leave out anharmonicity, thermal expansion and the electrons' part.", "The k-points can move a metal's low modes far: in our tests a denser mesh raised one by half in one metal, and made a large imaginary one real in another.", "An instability that the Fermi surface causes between the calculated wavevectors could be missed, as could a weak one to a uniform strain.", "The Debye temperature is that of a Debye spectrum with the same mean frequency, and can lie far from the usual one, which rests on the sound waves.", "The dispersion's lines are in the reciprocal axes of the conventional cell, and run from Γ up to the wave that doubles the primitive cell. A point with * is interpolated, which is least sure for the lowest branches, and can make a real mode imaginary. Only the lowest and the highest modes are listed, and … stands for the rest."], "values": {"has_imaginary_modes": false, "highest_frequency_cm-1": 423, "optical_frequencies_at_gamma_cm-1": [115, 115, 115, 126, 126, 126, 129, 129, 129, 137, 142, 142, 142, 151, 151, 151, 152, 152, 155, 155, 162, 162, 162, 162, 162, 171, 171, 171, 176, 176, 176, 177, 177, 177, 182, 182, 182, 186, 186, 186, 191, 191, 191, 203, 207, 208, 208, 209, 209, 209, 209, 209, 220, 220, 220, 223, 223, 223, 225, 225, 225, 234, 234, 234, 235, 235, 235, 246, 246, 246, 246, 246, 246, 250, 250, 250, 250, 254, 254, 254, 258, 262, 262, 262, 266, 266, 266, 267, 267, 272, 272, 284, 284, 284, 287, 289, 289, 289, 295, 295, 297, 297, 297, 301, 311, 311, 311, 317, 320, 320, 320, 320, 320, 329, 329, 331, 331, 331, 360, 360, 360, 366, 366, 366, 387, 387, 389, 389, 389, 404, 404, 404, 423, 423, 423], "frequencies_at_zone_boundary_cm-1": {"L": [75, 75, 88, 88, 114, 115, 127, 127, 130, 133, 133, 137, 137, 139, 140, 146, 147, 147, 149, 152, 152, 158, 158, 158, 163, 165, 165, 167, 167, 168, 170, 170, 172, 174, 174, 176, 180, 180, 184, 184, 190, 190, 191, 192, 196, 196, 199, 199, 203, 203, 203, 207, 210, 210, 212, 216, 216, 216, 216, 216, 216, 218, 222, 222, 226, 226, 232, 234, 234, 236, 238, 241, 242, 242, 242, 242, 253, 253, 254, 256, 256, 257, 261, 261, 262, 262, 263, 264, 264, 264, 266, 266, 275, 275, 281, 283, 285, 285, 289, 289, 289, 289, 290, 294, 294, 302, 302, 304, 307, 311, 311, 312, 320, 322, 324, 324, 338, 338, 351, 351, 354, 354, 360, 368, 372, 375, 378, 378, 379, 384, 384, 389, 403, 403, 412, 413, 420, 420], "X": [85, 85, 103, 103, 113, 113, 119, 119, 124, 124, 136, 136, 142, 142, 147, 147, 147, 147, 149, 149, 154, 154, 160, 160, 161, 161, 164, 164, 165, 165, 172, 172, 179, 179, 182, 182, 183, 183, 185, 185, 185, 185, 193, 193, 195, 195, 201, 201, 203, 203, 203, 203, 207, 207, 209, 209, 209, 209, 210, 210, 219, 219, 222, 222, 228, 228, 233, 233, 239, 239, 239, 239, 241, 241, 242, 242, 250, 250, 250, 250, 255, 255, 258, 258, 260, 260, 264, 264, 267, 267, 270, 270, 282, 282, 283, 283, 285, 285, 287, 287, 291, 291, 293, 293, 293, 293, 297, 297, 307, 307, 311, 311, 317, 317, 327, 327, 351, 351, 354, 354, 358, 358, 359, 359, 374, 374, 376, 376, 378, 378, 388, 388, 404, 404, 413, 413, 417, 417]}, "dispersion_cm-1": {"(ζ, 0, 0)": {"ζ = 0": [0, 0, 0, 115, 115, 115, 126, 126, 126, 129, 129, 129, 137, 142, 142, 142, 151, 151, 151, 152, 152, 155, 155, 162, 162, 162, 162, 162, 171, 171, 171, 176, 176, 176, 177, 177, 177, 182, 182, 182, 186, 186, 186, "…", 387, 387, 389, 389, 389, 404, 404, 404, 423, 423, 423], "ζ = 1/2*": [52, 52, 85, 110, 110, 117, 119, 119, 121, 124, 133, 137, 137, 140, 143, 143, 150, 150, 153, 154, 155, "…", 389, 389, 403, 403, 407, 420, 420, 420], "ζ = 1": [85, 85, 103, 103, 113, 113, 119, 119, 124, 124, 136, 136, 142, 142, 147, 147, 147, 147, 149, 149, 154, 154, 160, 160, 161, 161, 164, 164, 165, 165, "…", 378, 378, 388, 388, 404, 404, 413, 413, 417, 417]}, "(ζ, ζ, 0)": {"ζ = 0": [0, 0, 0, 115, 115, 115, 126, 126, 126, 129, 129, 129, 137, 142, 142, 142, 151, 151, 151, 152, 152, 155, 155, 162, 162, 162, 162, 162, 171, 171, 171, 176, 176, 176, 177, 177, 177, 182, 182, 182, 186, 186, 186, "…", 387, 387, 389, 389, 389, 404, 404, 404, 423, 423, 423], "ζ = 1/2*": [69, 72, 98, 106, 107, 110, 113, 127, 130, 131, 131, 133, 138, 139, 140, "…", 404, 409, 417, 419, 420], "ζ = 1": [85, 85, 103, 103, 113, 113, 119, 119, 124, 124, 136, 136, 142, 142, 147, 147, 147, 147, 149, 149, 154, 154, 160, 160, 161, 161, 164, 164, 165, 165, "…", 378, 378, 388, 388, 404, 404, 413, 413, 417, 417]}, "(ζ, ζ, ζ)": {"ζ = 0": [0, 0, 0, 115, 115, 115, 126, 126, 126, 129, 129, 129, 137, 142, 142, 142, 151, 151, 151, 152, 152, 155, 155, 162, 162, 162, 162, 162, 171, 171, 171, 176, 176, 176, 177, 177, 177, 182, 182, 182, 186, 186, 186, "…", 387, 387, 389, 389, 389, 404, 404, 404, 423, 423, 423], "ζ = 1/4*": [44, 44, 76, 106, 106, 117, 119, 125, 125, 131, 131, 131, 140, 140, 141, 143, 150, 151, 151, 152, 152, 156, 156, "…", 389, 403, 403, 406, 420, 421, 421], "ζ = 1/2": [75, 75, 88, 88, 114, 115, 127, 127, 130, 133, 133, 137, 137, 139, 140, 146, 147, 147, 149, 152, 152, 158, 158, "…", 389, 403, 403, 412, 413, 420, 420]}}, "density_of_states": {"bin_width_cm-1": 25, "percent_of_modes": [0, 0, 1, 2, 4, 7, 10, 11, 12, 10, 11, 9, 6, 3, 5, 4, 4]}, "mean_frequency_cm-1": 241, "mean_frequency_by_element_cm-1": {"Mg": 179, "V": 273, "Al": 248}, "debye_temperature_of_the_mean_frequency_K": 463, "widest_gap_cm-1": 14, "branch_groups": [{"branches": 132, "range_cm-1": [0, 389], "kinetic_energy_percent": {"Al": 78, "Mg": 14}}, {"branches": 6, "range_cm-1": [403, 423], "kinetic_energy_percent": {"Al": 83, "V": 17}}], "zero_point_energy_meV_per_atom": 44.9, "vibrational_free_energy_meV_per_atom": {"50 K": 45, "100 K": 43, "200 K": 32, "298 K": 12, "600 K": -92, "1000 K": -288}, "vibrational_entropy_J_per_K_mol_atoms": {"50 K": 0.9, "100 K": 5.3, "200 K": 15.9, "298 K": 24.2, "600 K": 40.6, "1000 K": 53.1}, "isochoric_heat_capacity_J_per_K_mol_atoms": {"50 K": 2.8, "100 K": 10.8, "200 K": 19.3, "298 K": 22.1, "600 K": 24.2, "1000 K": 24.7}, "isochoric_specific_heat_at_298_K_J_per_g_K": 0.77, "mean_on_site_force_constant_N_per_m": {"Mg": 50, "V": 240, "Al": 109}, "rms_displacement_along_one_axis_at_298_K_Å": {"Mg": 0.113, "V": 0.059, "Al": 0.085}, "rms_displacement_along_one_axis_at_0_K_Å": {"Mg": 0.065, "V": 0.037, "Al": 0.054}}, "structure": {"origin_choice": 2, "cell": {"a": 14.478}, "sites": [["Mg", "8a", 0.125, 0.125, 0.125], ["Mg", "16c", 0, 0, 0], ["V", "16d", 0.5, 0.5, 0.5], ["Al", "48f", 0.4856, 0.125, 0.125], ["Al", "96g", 0.0584, 0.0584, 0.3257]], "relaxed_in": "r²SCAN", "starting_structure": "a calculated one from the Materials Project"}, "ground_state": {"method": "r²SCAN", "program": "dft", "energy_above_hull_meV_per_atom": 0, "magnetic_order": "none"}, "notes_on_the_results": {"notes": ["The zone's boundary is listed only where a wave doubles the cell. The softest mode there has 81% of its kinetic energy on Al and 16% on V, and moves the atoms mostly across the wavevector."]}, "run_times": {"this_property": ["r²SCAN single point, 36 runs: from 18 s (46 atoms, 128 k-points) to 6.9 min (92 atoms, 64 k-points) on 16 vCPUs, summing to 2.0 h.", "phonopy, phonon spectrum and thermal properties from given force constants (46 atoms): 3 s on 4 vCPUs (AMD EPYC).", "phonopy, phonon density of states from given force constants (46 atoms): 2 s on 4 vCPUs (AMD EPYC).", "phonopy, phonon dispersion from given force constants (46 atoms): 2 s on 4 vCPUs (AMD EPYC).", "Together these used 32 vCPU-hours."]}}